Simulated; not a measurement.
{"formula": "Mn(CO3)2", "space_group": "R-3", "property": "effective masses", "method": {"name": "r²SCAN+U+rVV10 without spin–orbit coupling or phonons, as the bare bands' conductivity masses, averaged over each edge's carriers at 300 K", "program": "The DFT code and BoltzTraP2 26.3.1"}, "notes": ["A carrier's mass is the harmonic mean over directions.", "The distance to the next band is the least at one k-point, among the states within 0.1 eV of the edge.", "A density-of-states mass is that of one band with both spins which would hold as many carriers.", "The moments are held in their order, which a real crystal may have lost at 300 K. Another order, even of nearly the same energy, can halve or double a heavy mass.", "Values are capped at 50 mₑ. A heavier mass is only rough, and the interpolation's noise can make it far too light.", "These masses can depend strongly on the U, and with the same U two codes differed by a quarter in one of our tests. Real carriers in such a crystal may hop as small polarons, which are left out.", "Coordinates of k are in the reciprocal axes of the conventional cell.", "The remaining notes are on the crystal's structure and ground state.", "In our tests on oxides, the gap in r²SCAN with a U missed measured ones by 0.5 eV on average, and was about as often too wide as too narrow.", "r²SCAN+U+rVV10 can choose the wrong magnetic order, or give one to a crystal that really has none."], "caution": "Some of these results are doubtful; see the notes after them.", "structure": {"cell": {"a": 4.545, "c": 15.064}, "sites": [["Mn", "3a", 0, 0, 0], ["C", "6c", 0, 0, 0.262], ["O", "18f", 0.0298, 0.2955, 0.7394]], "relaxed_in": "r²SCAN+U+rVV10 (U = 1.7 eV on Mn)", "starting_structure": "a calculated one from the Alexandria database"}, "values": {"electron_mass_mₑ": 11, "electron_masses_by_direction_mₑ": {"in the ab plane": 8.2, "along c": "over 50"}, "electron_density_of_states_mass_mₑ": 16, "effective_density_of_conduction_states_at_300_K_per_cm3": 1.7e+21, "conduction_bottom_at": "near k = (0.06, 0.3, 0.62)", "distance_to_the_next_conduction_band_of_its_spin_eV": 0.0, "distance_to_the_conduction_bottom_of_the_other_spin_eV": 0.74, "hole_mass_mₑ": 3.1, "hole_masses_by_direction_mₑ": {"in the ab plane": 2.1, "along c": 39}, "hole_density_of_states_mass_mₑ": 9.3, "effective_density_of_valence_states_at_300_K_per_cm3": 7.1e+20, "valence_top_at": "near k = (0.58, −0.42, 0.67)", "distance_to_the_next_valence_band_of_its_spin_eV": 0.17, "distance_to_the_valence_top_of_the_other_spin_eV": 0.11}, "ground_state": {"method": "r²SCAN+U+rVV10", "program": "dft", "energy_above_hull_meV_per_atom": 59, "magnetic_order": "ferromagnetic", "kind_of_order_is_decided_in_this_method": false}, "notes_on_the_results": {"notes": ["Electrons, whose edge lies at a point near k = (0.06, 0.3, 0.62): 8.24 mₑ in the ab plane and 52 along c, with a harmonic mean of 11.5. Their density-of-states mass, that of one band with both spins which would hold as many carriers as all their valleys do, is 16.3 mₑ. At the edge's own wavevector, the next band of its spin lies 0.25 eV higher. Among the states within 0.1 eV of the edge, that vertical distance falls to zero. The other spin's edge lies about 0.74 eV higher.", "HSE06 puts the conduction bottom at zone-boundary point k = (0, 0.5, 1), so the electrons' masses may differ from these.", "The remaining notes are on the crystal's structure and ground state.", "Learned potentials relaxed some other structures of this formula and put them higher, and DFT didn't calculate them, so one may still be lower.", "The magnetic order is undecided, since the lowest states are too close to rank with confidence."], "on_the_method": {"known_error": "We have no test on magnets or on bands as narrow as its electrons' and holes', whose masses depend strongly on the functional and the U, and whose real carriers often hop as small polarons."}}, "run_times": {"this_property": ["r²SCAN+U+rVV10 single point with band energies, 6 runs (9 atoms, 8×8×8 k-mesh, spin-polarised): from 4 s (bands at 2 k-points) to 12 s (bands at 320 k-points) on 16 vCPUs, summing to 53 s.", "BoltzTraP2, band interpolation and Boltzmann transport (9 atoms, 6 bands, 627 irreducible k-points): 12 s on 4 vCPUs (Intel Xeon).", "Together these used 15 vCPU-minutes."]}}